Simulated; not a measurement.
{"formula": "Hf2Ni2Cu3", "space_group": "C2/m", "property": "orbital make-up of the electronic states", "method": {"name": "r²SCAN, with Löwdin's projections of the states", "program": "our DFT code", "known_error": "In our tests on 61 crystals, our DFT code and VASP agreed within 0.05 eV on a centre and 1 point on a share nine times in ten, but another choice of orbitals often changes a share by 10 to 60% of itself, and typically moves a centre by 0.1 eV, or by 0.3 for an early metal's d and 0.7 for a metal's p."}, "notes": ["Our DFT code projects the states on free atoms' orbitals, made orthogonal by Löwdin's method, and our own script averages over energy, so counts and shares are approximate.", "A shell's centre is the mean energy of the middle 80% of its filled states, over all its element's atoms, and its marks are the means around their 10% and 90% points. Its count includes its share of the bonds, so a formally empty shell has one too.", "Energies are from the Fermi level, and states are counted down to −12 eV, or −17 for Hf 5d. A shell may have gaps between its marks, so its centre is a mean and needn't be a level. Weight in a distant band can pull a mark far out, and the centre too.", "Densities of states are of both spins, and are converged to about 5%, except beside narrow peaks and in dips. Those at the Fermi level are averaged over about 0.1 eV, so beside a steep edge they take in its tail.", "The rest of the states lies in shells that aren't named, such as most elements' outer s, or in no orbital, as between the atoms. Most metals' empty p shells aren't projected on, so their neighbours' counts and shares take in part of that weight.", "These states are calculated without spin–orbit coupling, which would split Hf 5d."], "values": {"filled_shells": {"Hf 5d": {"electrons_per_atom": 3.2, "centre_eV": -2.7, "lower_mark_eV": -5.2, "upper_mark_eV": -0.4}, "Ni 3d": {"electrons_per_atom": 8.9, "centre_eV": -2.27, "lower_mark_eV": -4.0, "upper_mark_eV": -1.2}, "Cu 3d": {"electrons_per_atom": 9.7, "centre_eV": -3.37, "lower_mark_eV": -4.5, "upper_mark_eV": -1.9}}, "states_at_the_fermi_level_per_eV_per_atom": 0.6, "mean_states_per_eV_per_atom_in_ranges_from_the_fermi_level": {"−1.5 to 0 eV": 0.67, "−0.3 to 0 eV": 0.64, "0 to 0.3 eV": 0.62, "0 to 1.5 eV": 0.57}, "shares_at_the_fermi_level_percent": {"Hf 5d": 44, "Ni 3d": 21, "Cu 3d": 11, "the rest": 25}, "states_at_the_fermi_level_per_eV_per_atom_of_its_element": {"Hf 5d": 0.93, "Ni 3d": 0.43, "Cu 3d": 0.15}}, "structure": {"cell": {"a": 8.622, "b": 3.891, "c": 6.283, "beta": 111.59}, "sites": [["Hf", "4i", 0.3601, 0, 0.2317], ["Ni", "4i", 0.3519, 0, 0.8087], ["Cu", "2a", 0, 0, 0], ["Cu", "4i", 0.1249, 0, 0.4357]], "relaxed_in": "r²SCAN", "starting_structure": "a calculated one from the Alexandria database"}, "ground_state": {"method": "r²SCAN", "program": "our DFT code", "energy_above_hull_meV_per_atom": 46, "magnetic_order": "none"}, "notes_on_the_results": {"notes": ["Within 1.5 eV of the Fermi level the density of states, per eV and atom and averaged over about 0.1 eV, is highest (1.07) at the lower end of that range. Within 1.5 eV of the Fermi level it is lowest (0.38) at the upper end of that range."]}, "run_times": {"this_property": ["Our DFT code, r²SCAN single point with density of states (7 atoms, 600 k-points, 3,971-point k-mesh for the density of states): 61 s on 16 vCPUs (Intel Xeon)."]}}